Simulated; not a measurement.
{"formula": "C32H32ClN4O4Ru2", "space_group": "I-4", "property": "magnetic ground state among collinear orders", "method": {"name": "r²SCAN+rVV10", "program": "dft", "known_error": "On insulators without a U in our tests, it told rightly whether a magnet has a net moment or is an antiferromagnet in 124 of 135, missed measured ordered moments by 0.4 μB on average, and gave an order to 9 of 22 that really have none. Its competing phases and elements may have used any of our builds. Put on one zero, their energies agreed within 0.13 meV per atom in nine of ten, but about one magnetic run in fifty ended in another state."}, "notes": ["The moments are spins alone, and a site's is that within a sphere whose radius is about 0.4 of its atom's shortest bond.", "Without a U, the gap in r²SCAN+rVV10 of a compound with moments on an open d shell can be several times too narrow."], "caution": "Some of these results are doubtful; see the notes after them.", "structure": {"cell": {"a": 13.975, "c": 7.362}, "sites": [["N", "8g", 0.0564, 0.1345, 0.3543], ["H", "8g", -0.0084, 0.7656, 0.9775], ["H", "8g", -0.0061, 0.5882, -0.0578], ["H", "8g", 0.0026, 0.3505, 0.5526], ["H", "8g", 0.0769, 0.1718, 0.243], ["H", "8g", 0.1223, 0.7541, 0.5969], ["H", "8g", 0.1402, 0.8531, 1.0309], ["H", "8g", 0.1487, 0.697, 0.3889], ["H", "8g", 0.1474, 0.3103, 0.9032], ["Ru", "4e", 0, 0, 0.3448], ["C", "8g", 0.0585, 0.7264, 0.9827], ["C", "8g", 0.06, 0.6277, -0.0391], ["C", "8g", 0.0779, 0.1749, 0.5092], ["C", "8g", 0.0796, 0.353, 0.5364], ["C", "8g", 0.1301, 0.2678, 0.5141], ["C", "8g", 0.1433, 0.7765, 1.0075], ["C", "8g", 0.1773, 0.7141, 0.5239], ["C", "8g", 0.2299, 0.2684, 0.4928], ["O", "8g", 0.0568, 0.1345, 0.6606], ["Cl", "2a", 0, 0, 0]], "relaxed_in": "r²SCAN+rVV10", "starting_structure": "a measured one from the Crystallography Open Database"}, "values": {"magnetic_order": "antiferromagnetic", "kind_of_order_is_decided_in_this_method": true, "net_moment_μB_per_formula_unit": 0.0, "site_moments_μB": {"Ru": [1.05, -1.05]}, "list_of_orders": [{"order": "the ground state's order (spins opposed in none of the Ru–Ru pairs at 2.28 Å, all at 5.08 Å, all at 7.36 Å and half at 9.98 Å)", "energy_meV_per_magnetic_atom": -7.4}, {"order": "spins opposed in none of the Ru–Ru pairs at 2.28 Å, none at 5.08 Å, none at 7.36 Å and all at 9.98 Å", "energy_meV_per_magnetic_atom": 0.0}, {"order": "spins opposed in none of the Ru–Ru pairs at 2.28 Å, none at 5.08 Å, none at 7.36 Å and half at 9.98 Å", "energy_meV_per_magnetic_atom": 0.0}, {"order": "parallel spins", "energy_meV_per_magnetic_atom": 0}]}, "ground_state": {"method": "r²SCAN+rVV10", "program": "dft", "energy_above_hull_meV_per_atom": 165}, "notes_on_the_results": {"notes": ["By their coarse meshes of k-points, the list's energies can be several meV off.", "Spins are parallel out to 2.28 Å, and opposed in all of the Ru–Ru pairs at 5.08 Å and in all at 7.36 Å. The spins form (101) layers 2.0 to 4.5 Å apart, two up and two down. The pairs that Cl bridges at over 140° are Ru–Cl–Ru at 5.08 Å (180°), all opposed.", "This is the lowest state found from nine collinear starts. The list's distances and energies, per Ru, are from rougher runs with fewer k-points, on the structure relaxed from parallel spins. With the two compared states relaxed and with the full k-points, this state lies 7.4 meV per Ru below parallel spins. The list leaves out further states, from +217 up.", "The ground state leaves out spin–orbit coupling, which is strong on Ru, and can change or remove the moments, and with them the order and any gap."]}}